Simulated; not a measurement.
{"formula": "Sr2ScGaSe5", "space_group": "Cmc2_1", "property": "dielectric response", "method": {"name": "r²SCAN perturbation theory for the field, and r²SCAN+rVV10 finite displacements for the vibrations, at 0 K", "program": "dft", "known_error": "In our tests against measurements, in r²SCAN, electronic permittivities over 5, in transition metals' compounds, were typically 16% too high (12 crystals), and static ones under 20 in those compounds were 13% off (10, mostly measured at room temperature)."}, "notes": ["The indices and the reflectance, at normal incidence, hold well below the gap and above the vibrations, and the polarisability is by Clausius and Mossotti's relation. A single permittivity is a mean over directions, and the single index and the reflectance follow from the mean electronic permittivity. The principal indices are listed lowest first, and the birefringence is their spread.", "Tensors have x along a and y in the plane of a and b, and a Born tensor is that of the atom at its site's listed position, with a row for each direction of the field. An element's sites are numbered in the structure's order.", "The listed frequencies are harmonic, at Γ and transverse, with each degenerate set given once. Stability away from Γ wasn't calculated.", "The static permittivity is for a cell that keeps its shape, so it leaves out any part from a piezoelectric strain.", "The remaining notes are on the crystal's structure and ground state.", "The gap in r²SCAN+rVV10 is typically 20 to 30% too narrow, by our tests."], "structure": {"cell": {"a": 4.007, "b": 18.112, "c": 12.685}, "sites": [["Sr", "4a", 0, 0.119, 0], ["Sr", "4a", 0, 0.1292, 0.3636], ["Sc", "4a", 0, 0.2091, 0.6585], ["Ga", "4a", 0, 0.4404, 0.2501], ["Se", "4a", 0, 0.0491, 0.6397], ["Se", "4a", 0, 0.2924, 0.0183], ["Se", "4a", 0, 0.3112, 0.3098], ["Se", "4a", 0, 0.3522, 0.679], ["Se", "4a", 0, 0.4982, 0.9126]], "relaxed_in": "r²SCAN+rVV10", "starting_structure": "a calculated one from the Alexandria database"}, "values": {"static_permittivity": 14.1, "electronic_permittivity": 6.36, "ionic_permittivity": 7.78, "refractive_index": 2.52, "principal_refractive_indices": [2.469, 2.495, 2.602], "birefringence": 0.134, "reflectance_below_the_gap": 0.187, "electronic_polarisability_Å3_per_formula_unit": 35.2, "static_permittivity_tensor": [[15.0, 0, 0], [0, 13.6, 0], [0, 0, 13.8]], "electronic_permittivity_tensor": [[6.77, 0, 0], [0, 6.09, 0], [0, 0, 6.23]], "born_charges_e": [{"site": "Sr1", "mean": 2.56, "tensor": [[2.33, 0, 0], [0, 2.54, 0.44], [0, 0.31, 2.82]]}, {"site": "Sr2", "mean": 2.7, "tensor": [[2.5, 0, 0], [0, 2.77, -0.48], [0, 0.07, 2.84]]}, {"site": "Sc", "mean": 3.47, "tensor": [[4.54, 0, 0], [0, 3.34, -0.26], [0, -0.27, 2.52]]}, {"site": "Ga", "mean": 2.47, "tensor": [[2.87, 0, 0], [0, 2.42, 0.28], [0, 0.39, 2.13]]}, {"site": "Se1", "mean": -2.02, "tensor": [[-2.69, 0, 0], [0, -1.98, -0.01], [0, 0.06, -1.38]]}, {"site": "Se2", "mean": -2.49, "tensor": [[-3.37, 0, 0], [0, -1.56, 0.03], [0, 0, -2.55]]}, {"site": "Se3", "mean": -2.31, "tensor": [[-2.5, 0, 0], [0, -2.34, -0.04], [0, -0.14, -2.09]]}, {"site": "Se4", "mean": -2.34, "tensor": [[-1.97, 0, 0], [0, -2.82, -0.05], [0, -0.09, -2.24]]}, {"site": "Se5", "mean": -2.04, "tensor": [[-1.72, 0, 0], [0, -2.35, 0.15], [0, 0.24, -2.04]]}], "infrared_active_frequencies_cm-1": [42, 51, 57, 68, 71, 72, 80, 81, 83, 87, 94, 95, 101, 107, 113, 115, 124, 124, 126, 129, 131, 138, 139, 145, 153, 157, 161, 166, 175, 178, 183, 191, 194, 206, 214, 216, 239, 240, 255, 276, 289, 300], "permittivity_that_each_adds": [0.59, 0.0, 0.11, 0.45, 0.08, 0.34, 0.04, 0.28, 0.21, 0.06, 0.0, 0.21, 0.0, 0.03, 0.21, 0.1, 0.0, 0.0, 0.13, 0.08, 0.05, 0.14, 0.02, 0.37, 0.53, 0.39, 0.17, 0.19, 0.0, 1.78, 0.01, 0.03, 0.0, 0.19, 0.24, 0.05, 0.39, 0.02, 0.17, 0.01, 0.1, 0.0], "other_optical_frequencies_cm-1": [58, 67, 75, 89, 113, 133, 143, 179, 213], "highest_polar_longitudinal_frequency_cm-1": 301}, "ground_state": {"method": "r²SCAN+rVV10", "program": "dft", "energy_above_hull_meV_per_atom": 8, "magnetic_order": "none"}, "notes_on_the_results": {"notes": ["Of the 7.78 that the ions add to the mean permittivity, 1.78 comes from the vibration at 178 cm⁻¹ (kinetic energy 63% Sc and 35% Se). The lowest vibration that adds 0.1 or more is at 42 cm⁻¹ (59% Se and 26% Sr), and adds 0.59. The polar vibrations' mean frequency, weighted by what each adds and taken over inverse squares, is 95 cm⁻¹.", "The lowest optical vibration's kinetic energy is 59% Se and 26% Sr, and the highest one's 58% Ga and 35% Se."]}, "run_times": {"this_property": ["r²SCAN+rVV10 finite-difference Γ-point phonons with their ground state (18 atoms, 40 k-points): 2.8 min on 16 vCPUs (AMD EPYC).", "r²SCAN DFPT permittivity and Born charges with their ground state (18 atoms, 40 k-points, further k-points of its own for the field's response): 77 s on 16 vCPUs (AMD EPYC).", "Together these used 65 vCPU-minutes."]}}